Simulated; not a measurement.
{"formula": "BaAg2Cl8", "space_group": "I422", "property": "spin–orbit splittings at the band edges", "method": {"name": "r²SCAN with spin–orbit coupling", "program": "dft", "known_error": "In our tests on 11 semiconductors with no atom heavier than tellurium, r²SCAN's split-off energies were typically 5% under the measured ones (in Carrier and Wei, arXiv:cond-mat/0403409), while its gaps are usually too narrow, and its spin splittings have had only one test against measurement (Sakano et al., arXiv:1205.3005)."}, "notes": ["The bands, and so the gap, were made self-consistent with spin–orbit coupling, with no atom moved.", "Coordinates of k are in the reciprocal axes of the conventional cell."], "caution": "The crystal's structure or ground state is in some doubt; see the notes after the results.", "values": {"r²SCAN_gap_without_the_coupling_eV": 0.8, "r²SCAN_gap_with_the_coupling_eV": 0.77, "valence_top_at": "zone-boundary point k = (0, 0, 1)", "conduction_bottom_at": "zone-boundary point k = (0.5, 0.5, 0)", "valence_spin_splitting_meV": 0, "valence_spin_splitting_coefficient_α_eV_Å": "under 0.05", "conduction_spin_splitting_meV": 0, "conduction_spin_splitting_coefficient_α_eV_Å": "under 0.05"}, "structure": {"cell": {"a": 6.978, "c": 12.654}, "sites": [["Ag", "4d", 0, 0.5, 0.25], ["Ba", "2a", 0, 0, 0], ["Cl", "16k", 0.1559, 0.3185, 0.6232]], "relaxed_in": "r²SCAN+rVV10", "starting_structure": "a calculated one, made by putting other elements into a structure from the Materials Project or the Crystallography Open Database and relaxing it with the learned potential PET-OMat"}, "ground_state": {"method": "r²SCAN+rVV10", "program": "dft", "energy_above_hull_meV_per_atom": 69, "magnetic_order": "none"}, "notes_on_the_results": {"notes": ["Without the coupling, neither edge is a threefold level that lies clear of the other bands, so no split-off energy is given.", "Spins at the valence edge: the band's two branches lie within 1 meV of each other. Near the zone-boundary point k = (0, 0, 1) they have no splitting that is linear in k, or one with a coefficient under 0.05 eV Å. The fit gives about 0.036, which is too small to be resolved here.", "Spins at the conduction edge: the band's two branches lie within 1 meV of each other. Near the zone-boundary point k = (0.5, 0.5, 0) they have no splitting that is linear in k, or one with a coefficient under 0.05 eV Å.", "The remaining notes are on the crystal's structure and ground state.", "At its size, the gap in r²SCAN+rVV10 is typically 20 to 40% too narrow, by our tests, and can be under half the real one."]}, "run_times": {"this_property": ["r²SCAN single point, 2 runs (11 atoms): 5 s (32 k-points) and 8 s (147 k-points) on 4 vCPUs (AMD EPYC).", "r²SCAN single point with band energies (11 atoms, 75 k-points, bands at 63 k-points): 17 s on 16 vCPUs (Intel Xeon).", "r²SCAN single point with band energies (11 atoms, 75 k-points, bands at 22 k-points): 22 s on 4 vCPUs (Intel Xeon).", "r²SCAN+SOC single point with band energies (11 atoms, 75 k-points, with a search for the band edges over many further k-points): 57 s on 16 vCPUs (Intel Xeon).", "Together these used 22 vCPU-minutes."]}}